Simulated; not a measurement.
{"formula": "La3ScSn2", "space_group": "Immm", "property": "magnetic moments under pressure", "method": {"name": "r²SCAN, from cells of slightly less and more volume with the shape and atoms relaxed, at 0 K", "program": "dft", "known_error": "In our tests of r²SCAN on three strongly magnetic metals, the net moment's fall with pressure was within 12% of the measured one in two of them, but three times too small in YFe₂, and in 29 crystals whose d ln m/d ln V was 1 or more, another meta-GGA found no magnetic order in half, and typically differed by a factor of two in the rest."}, "notes": ["The values leave out spin–orbit coupling.", "The remaining notes are on the crystal's structure and ground state.", "r²SCAN can give a metal moments that are too large, or that the real one lacks, and can choose the wrong order."], "structure": {"cell": {"a": 4.565, "b": 4.9, "c": 17.31}, "sites": [["La", "2a", 0, 0, 0], ["La", "4j", 0.5, 0, 0.1773], ["Sc", "2c", 0.5, 0.5, 0], ["Sn", "4j", 0.5, 0, 0.3708]], "relaxed_in": "r²SCAN", "starting_structure": "a calculated one from the Alexandria database"}, "values": {"log_moment_slope_with_log_volume": 0.3, "hydrostatic_bulk_modulus_GPa": 50.4}, "ground_state": {"method": "r²SCAN", "program": "dft", "energy_above_hull_meV_per_atom": 41, "magnetic_order": "ferromagnetic"}, "notes_on_the_results": {"notes": ["With 2% less and more volume (steps of 0.02 in ln V), and the shape and atoms relaxed, in the same magnetic order, the pressure changes by +1.04 and −0.97 GPa, which is a bulk modulus of 50.4 GPa. Each 1% of volume changes a by 0.47%, b by 0.25% and c by 0.28%.", "The integral of the spin density's size, which is 0.44 μB per atom, changes by −0.58% when squeezed and by +0.64% when stretched, so d ln m/d ln V is 0.30. The net moment changes by −0.005 and +0.008 μB per formula unit."]}, "run_times": {"this_property": ["r²SCAN relaxation in a fixed cell, 6 runs (6 atoms, 480 k-points, spin-polarised): from 20 s to 39 s (both of those: 2 steps) on 16 vCPUs, summing to 3.3 min."]}}